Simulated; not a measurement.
{"formula": "HfSnS3", "space_group": "Pnma", "property": "point defect", "of": {"defect": "Sn on Hf's site"}, "method": {"name": "HSE06 supercell at one k-point, with the atoms held where r²SCAN+rVV10 left them after a search in PBEsol, and corrected for its size", "program": "VASP 6.6.1, with our DFT code for the band gap and the permittivities, and pydefect 0.10.1 for the correction"}, "notes": ["Charges from +2 to −2 were calculated, in a supercell of 60 atoms whose images lie 9.9 Å apart. There, at one mean-value k-point, away from Γ, VASP relaxed 18 defect structures with PBEsol, and then, with r²SCAN+rVV10, the best at each charge that the defect held. A relaxation stops, often at its first step in the second functional, once it is predicted to gain under 4 meV more in the first or 8 meV in the second, and that gain is counted. One that runs out of steps may have up to 50 meV left. The size correction (after Kumagai and Oba) uses a static permittivity of 15 to 28 by axis.", "VASP then ran HSE06 on three of the defect's structures and on the perfect cell, with the atoms held. Those are the states that were stable in r²SCAN or might become so, and the hybrid hasn't tested any other charge. The valence-band top is the perfect cell's highest level, moved by r²SCAN's step from its k-point to the true top, and the gap of 1.7 eV is HSE06's by our DFT code. These values leave out spin–orbit coupling, which hardly changes the ground state's gap.", "An electron that might trap itself beside it wasn't sought. Only the nearest neighbours are listed, so longer bonds may be left out.", "The remaining notes are on the crystal's structure and ground state.", "The gap in r²SCAN+rVV10 is typically 20 to 30% too narrow, by our tests."], "caution": "Some of these results are doubtful; see the notes after them.", "values": {"host_band_gap_eV": 1.67, "stable_charges": [0, -1, -2], "transition_levels": [{"charges": "0/-1", "above_valence_band_eV": 1.41, "below_conduction_band_eV": 0.26}, {"charges": "-1/-2", "above_valence_band_eV": 1.43, "below_conduction_band_eV": 0.24}]}, "structure": {"cell": {"a": 9.232, "b": 3.694, "c": 13.888}, "sites": [["Hf", "4c", 0.1604, 0.25, 0.0498], ["Sn", "4c", 0.0439, 0.25, 0.6712], ["S", "4c", 0.0142, 0.25, 0.8933], ["S", "4c", 0.1723, 0.25, 0.4942], ["S", "4c", 0.2691, 0.25, 0.2158]], "relaxed_in": "r²SCAN+rVV10", "starting_structure": "a measured one from the Crystallography Open Database"}, "ground_state": {"method": "r²SCAN+rVV10", "program": "our DFT code", "energy_above_hull_meV_per_atom": 0, "magnetic_order": "none"}, "notes_on_the_results": {"notes": ["As the Fermi level rises through the gap, the defect's charge goes from 0 to −1, then −2. (0/−1) lies 1.41 eV above the valence-band top and 0.26 eV below the conduction-band bottom. (−1/−2) lies 1.43 eV above the valence-band top and 0.24 eV below the conduction-band bottom. No positive state was found to be stable in the gap.", "Counting from the valence-band top, the study from r²SCAN+rVV10's energies, in the same gap, has (0/−1) at 1.31 eV; (−1/−2) at 1.39 eV.", "At a charge of 0, it has 6 S at 2.52 to 2.60 Å, where Hf had 6 S at 2.51 to 2.58 Å. At a charge of −1, with one unpaired electron and 36% of the atoms' spin on one Sn, it has 6 S at 2.59 to 2.67 Å, where Hf had 6 S at 2.51 to 2.58 Å. At a charge of −2, it has 6 S at 2.69 to 2.79 Å, where Hf had 6 S at 2.51 to 2.58 Å.", "That near the conduction-band bottom, and at so high a charge, (−1/−2) may not lie in the gap at all, given the error of the correction for the cell's size.", "The charge −1 is stable by only 0.01 eV, which is within this method's error, so it may not be stable at all."], "on_the_method": {"known_error": "This sort of defect wasn't checked systematically, but donors' levels deeper than 0.1 eV were 0.3 eV from measured ones on average, and anion vacancies' 0.5 eV."}}, "run_times": {"this_property": ["Our DFT code, r²SCAN single point, 2 runs (20 atoms): 7 s (20 k-points) and 30 s (84 k-points) on 4 vCPUs (AMD EPYC).", "Our DFT code, r²SCAN single point with band energies, 2 runs (20 atoms, 20 k-points): 11 s (bands at 20 k-points) and 14 s (bands at 92 k-points) on 16 vCPUs (AMD EPYC).", "Our DFT code, HSE06 single point with band energies (20 atoms, 32 k-points, bands at 4 k-points): 3.8 min on 32 vCPUs (AMD EPYC).", "Our DFT code, r²SCAN single point with band energies (20 atoms, 48 k-points, bands at 4 k-points): 32 s on 4 vCPUs (AMD EPYC).", "Our DFT code, r²SCAN DFPT Γ-point phonons, permittivity and Born charges with their ground state (20 atoms, 60 k-points, further k-points of its own for the field's response): 3.5 min on 16 vCPUs (AMD EPYC).", "pydefect, finite-size charge corrections, 22 runs: 2 to 4 s each on 4 vCPUs, summing to 46 s.", "Its runs, timed or not, include those on the perfect crystal, and the semilocal search for the defect's structures."]}}